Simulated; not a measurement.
{"formula": "LaRuGeO", "space_group": "P4/nmm", "property": "relaxed structure and formation energy", "method": {"name": "r²SCAN+rVV10", "program": "dft", "known_error": "On layered crystals in our tests, it missed measured formation enthalpies by 0.08 eV per atom and volumes by 1.9% on average. Its competing phases and elements may have used any of our builds. Put on one zero, their energies agreed within 0.13 meV per atom in nine of ten, but about one magnetic run in fifty ended in another state."}, "notes": ["A learned potential took the relaxation's first steps, and DFT finished it. No distortion of lower symmetry was looked for, except any that an order of spins or orbitals brings, so the crystal may be unstable against one.", "The hull is built from a list of measured and predicted phases of these elements, in the same method. Most of those were relaxed by a learned potential and then loosely by DFT, which in a few left the potential's cell as it was.", "In our tests the cohesive energies of 22 transition metals missed by 0.4 eV per atom on average, and a compound carries its elements' errors in proportion.", "The states at the Fermi level are averaged over about 0.1 eV.", "The formation energy is relative to double hcp La, hcp Ru, diamond Ge and O₂ molecules.", "Our list of phases has no other structure of this formula, so none was compared."], "structure": {"origin_choice": 2, "cell": {"a": 4.241, "c": 8.158}, "sites": [["La", "2c", 0.25, 0.25, 0.3602], ["Ru", "2a", 0.75, 0.25, 0], ["Ge", "2c", 0.25, 0.25, 0.8652], ["O", "2b", 0.75, 0.25, 0.5]], "relaxed_in": "r²SCAN+rVV10", "before_relaxation": {"source": "a calculated one from the Alexandria database", "space_group": "P4/nmm", "origin_choice": 2, "cell": {"a": 4.264, "c": 8.287}, "sites": [["La", "2c", 0.25, 0.25, 0.362], ["Ru", "2a", 0.75, 0.25, 0], ["Ge", "2c", 0.25, 0.25, 0.8619], ["O", "2b", 0.75, 0.25, 0.5]]}}, "values": {"formation_energy_eV_per_atom": -1.855, "energy_above_hull_meV_per_atom": 59, "cohesive_energy_eV_per_atom": 6.31, "band_gap_eV": 0.0, "states_at_fermi_level_per_eV_per_atom": 0.41, "unenhanced_sommerfeld_coefficient_mJ_per_K2_per_mol_of_atoms": 0.96, "density_g_per_cm3": 7.44, "volume_Å3_per_atom": 18.35, "magnetic_order": "none", "dimensions_of_bonding": 3, "is_polar": false, "nearest_neighbours_Å": {"Ru–Ge": 2.39, "La–O": 2.41}, "neighbours": {"La": "4 O at 2.41 Å, 4 Ge at 3.52 Å, 4 Ru at 3.62 Å and 4 La at 3.77 Å [2 more Ge at 4.04 to 4.12 Å]", "Ru": "4 Ge at 2.39 Å, 4 Ru at 3.00 Å and 4 La at 3.62 Å", "Ge": "4 Ru at 2.39 Å and 4 La at 3.52 Å [2 more La at 4.04 to 4.12 Å]", "O": "4 La at 2.41 Å [OLa₄ tetrahedron, angles 103 to 123°]"}, "shortest_distances_of_other_pairs_Å": {"Ge–Ge": 3.72}, "lowest_mixture_of_other_formulas": [{"formula": "La2O3", "space_group": "P-3m1", "share_of_atoms": 0.417, "formation_energy_eV_per_atom": -3.738, "structure_is_from": "the Materials Project"}, {"formula": "LaRu2Ge2", "space_group": "I4/mmm", "share_of_atoms": 0.417, "formation_energy_eV_per_atom": -0.74, "structure_is_from": "the Materials Project"}, {"formula": "Ru2Ge3", "space_group": "Pbcn", "share_of_atoms": 0.139, "formation_energy_eV_per_atom": -0.346, "structure_is_from": "the Materials Project"}, {"formula": "Ru", "share_of_atoms": 0.028}], "energy_above_that_mixture_meV_per_atom": 59}, "notes_on_the_results": {"notes": ["Through its 4 O, La shares edges with 4 La, and corners with 4 La (La–O–La 123°). That count leaves out Ru and Ge.", "No lower state came from starting with parallel or opposed spins. The first, coarse run had moments, which died in the relaxation."]}, "run_times": {"relaxation_and_ground_state": ["The learned potential PET-MAD, first guess at the structure, which DFT may not use (8 atoms): 11 s on 4 vCPUs (AMD EPYC).", "r²SCAN+rVV10 single point, 9 runs (8 atoms): from 6 s (216 k-points, light settings) to 16 s (216 k-points, spin-polarised, light settings) on 4 vCPUs (AMD EPYC), summing to 1.8 min.", "r²SCAN+rVV10 single point, 3 runs (16 atoms, spin-polarised, light settings): from 9 s to 14 s (both of those: 144 k-points) on 16 vCPUs (AMD EPYC), summing to 33 s.", "r²SCAN+rVV10 relaxation, 2 runs (8 atoms, 294 k-points, spin-polarised, 7 steps): 14 to 15 s each on 16 vCPUs (AMD EPYC).", "r²SCAN+rVV10 single point with band energies (8 atoms, 294 k-points, bands at 158 k-points): 7 s on 16 vCPUs (AMD EPYC).", "Together these used 26 vCPU-minutes."]}}